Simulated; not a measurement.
{"formula": "CdBe4Te5", "space_group": "I-4m2", "property": "Seebeck coefficient against doping and temperature", "of": {"carriers": "holes"}, "method": {"name": "Boltzmann equation at a constant relaxation time, on r²SCAN's bands with spin–orbit coupling and without rVV10", "program": "The DFT code and BoltzTraP2 26.3.1", "known_error": "In our only tests with gaps over 1 eV in r²SCAN, on three oxides and TiCoSb, whose gaps reach 2.2 eV, it fell short of all 14 measured coefficients, typically by a third. Our checks add no k-points between the lines that a note describes, so a value can occasionally be off by several times what they show, above all where many bands cross near an edge, as in a supercell."}, "notes": ["Each mass is that of one parabolic band with as many holes and the same conductivity or Seebeck coefficient.", "The values without an axis are for grains of all orientations side by side.", "While one sign of carrier conducts, the coefficient depends on how the relaxation time changes with energy, and not on its length. The second set of values has scattering in proportion to the density of states, which in doped crystals missed measurements by more, nearly always falling short, and sometimes had the wrong sign.", "Doping only moves the Fermi level in the static crystal's bands, which is crude at 10²¹ per cm³. Phonon drag and polarons are left out, and whether the crystal can be so doped or so heated isn't calculated.", "The remaining notes are on the crystal's structure and ground state.", "The gap in r²SCAN+rVV10 is typically 20 to 30% too narrow, by our tests.", "With spin–orbit coupling a gap in r²SCAN+rVV10 is usually too narrow, so it needn't be nearer the real one than the gap without."], "structure": {"cell": {"a": 4.074, "c": 29.612}, "sites": [["Cd", "2a", 0, 0, 0], ["Be", "4e", 0, 0, 0.2033], ["Be", "4e", 0, 0, 0.3905], ["Te", "2c", 0, 0.5, 0.25], ["Te", "4f", 0, 0.5, 0.0637], ["Te", "4f", 0, 0.5, 0.6565]], "relaxed_in": "r²SCAN+rVV10", "starting_structure": "a calculated one, made by putting other elements into a structure from the Materials Project or the Crystallography Open Database and relaxing it with the learned potential PET-OMat"}, "values": {"net_doping_per_cm3": [1e+18, 1e+19, 1e+20, 1e+21], "seebeck_coefficient_microvolt_per_K": {"300 K": [393, 218, 110, 35], "600 K": [544, 351, 184, 69], "900 K": [620, 424, 239, 97]}, "seebeck_coefficient_with_scattering_by_density_of_states_microvolt_per_K": {"300 K": [294, 115, 34, 11], "600 K": [424, 233, 93, 26], "900 K": [508, 313, 146, 48]}, "seebeck_coefficient_by_axis_microvolt_per_K": {"a": {"300 K": [393, 220, 118, 38], "600 K": [555, 362, 195, 74], "900 K": [634, 437, 251, 103]}, "c": {"300 K": [394, 214, 86, -10], "600 K": [510, 316, 139, 0], "900 K": [564, 367, 177, null]}}, "conductivity_over_relaxation_time_1e18_per_ohm_m_s": {"300 K": [0.061, 0.56, 4.3, 30], "600 K": [0.045, 0.44, 3.9, 30], "900 K": [0.039, 0.38, 3.6, 30]}, "conductivity_over_relaxation_time_by_axis_1e18_per_ohm_m_s": {"a": {"300 K": [0.067, 0.61, 4.8, 42], "600 K": [0.052, 0.51, 4.7, 42], "900 K": [0.047, 0.47, 4.5, 41]}, "c": {"300 K": [0.049, 0.45, 3.2, 6.3], "600 K": [0.032, 0.31, 2.4, 6.6], "900 K": [0.022, 0.22, 1.8, 6.4]}}, "undoped_seebeck_coefficient_microvolt_per_K": {"900 K": null}, "undoped_seebeck_coefficient_with_scattering_by_density_of_states_microvolt_per_K": {"900 K": 235}, "undoped_seebeck_coefficient_by_axis_microvolt_per_K": {"a": {"900 K": -108}, "c": {"900 K": null}}, "undoped_conductivity_over_relaxation_time_1e18_per_ohm_m_s": {"900 K": 4.3e-05}, "undoped_conductivity_over_relaxation_time_by_axis_1e18_per_ohm_m_s": {"a": {"900 K": 5.3e-05}, "c": {"900 K": 2.3e-05}}, "undoped_carriers_of_each_sign_per_cm3": {"900 K": 530000000000000.0}, "fermi_level_below_the_valence_band_top_eV": {"300 K": [-0.05, 0.02, 0.12, 0.37], "600 K": [-0.18, -0.05, 0.09, 0.36], "900 K": [-0.34, -0.15, 0.04, 0.35]}, "conductivity_mass_in_electron_masses": {"300 K": [0.46, 0.51, 0.66, 0.94], "600 K": [0.63, 0.64, 0.71, 0.94], "900 K": [0.73, 0.73, 0.78, 0.96]}, "seebeck_mass_in_electron_masses": {"300 K": [0.46, 0.52, 0.87, 1.2], "600 K": [0.74, 0.76, 0.9, 1.2], "900 K": [0.89, 0.9, 0.96, 1.2]}, "highest_power_factor_over_relaxation_time_1e10_W_per_m_K2_s": {"300 K": 5.4, "600 K": 15, "900 K": 28}, "doping_at_that_power_factor_per_cm3": {"300 K": 1e+20, "600 K": 2e+20, "900 K": 8e+20}, "seebeck_coefficient_at_that_power_factor_microvolt_per_K": {"300 K": 95, "600 K": 132, "900 K": 109}, "with_a_coefficient_of_at_least_100_microvolt_per_K": {"highest_power_factor_over_relaxation_time_1e10_W_per_m_K2_s": {"300 K": 5.4}, "doping_at_that_power_factor_per_cm3": {"300 K": 1e+20}, "seebeck_coefficient_at_that_power_factor_microvolt_per_K": {"300 K": 101}}, "gap_of_these_bands_eV": 1.9}, "ground_state": {"method": "r²SCAN+rVV10", "program": "dft", "energy_above_hull_meV_per_atom": 34, "magnetic_order": "none"}, "notes_on_the_results": {"notes": ["The bands have a gap of 1.90 eV, against a gap of 2.15 eV without spin–orbit coupling.", "The sums count the calculated bands' states within 1.2 eV of the band edges, with BoltzTraP2's limit on the Fermi function's argument (fd._FD_XMAX) set to 60. For the second set, our script finds the mean squared velocity at each energy in bins of 0.005 meV, on up to eight randomly shifted k-meshes.", "BoltzTraP2 interpolated the bands from 298 k-points that symmetry leaves distinct, and misses further points near the edges by about 2 meV. The crystal's lattice planes lie up to 14.8 Å apart, so each k-point near a band edge was put on a line of 12 across the zone, at right angles to those planes. As a check, the sums were repeated with lines of half as many, and with a Fourier series that is smoother from one line to the next, each time with other random shifts. That changes the given tables of Seebeck coefficients and conductivities by 5% or less, with a coefficient's size taken as at least 86 μV/K and at most 500. Any that it changes by over 5%, or doesn't give, is null, as is an axis's coefficient wherever its conductivity is. So is any mass or power factor that rests on one, or itself changes by over 10%, or whose best doping isn't settled.", "The undoped values hang on the gap, and the coefficient above all on the assumption that electrons and holes have the same relaxation time. At 900 K they hold only for a perfect crystal, since a real one's defects can outnumber so few carriers. At 300 and 600 K so few carriers cross the gap that they aren't given.", "The highest power factor is sought among the dopings of 10¹⁷ to 10²¹ per cm³ that give the coefficient the carriers' own sign, and leave the Fermi level within 0.5 eV of the gap. At 300 K its coefficient is under 100 μV/K in size, so the carriers' own conduction of heat would leave a poor thermoelectric."]}, "run_times": {"this_property": ["r²SCAN single point, 2 runs (10 atoms): 5 s (49 k-points) and 9 s (243 k-points) on 4 vCPUs.", "r²SCAN single point with band energies, 2 runs (10 atoms, 49 k-points): 5 s (bands at 9 k-points) and 26 s (bands at 33 k-points) on 4 vCPUs (Intel Xeon).", "r²SCAN+SOC single point with band energies, 3 runs (10 atoms, 49 k-points): from 12 s (bands at 34 k-points) to 31 s (bands at 99 k-points) on 16 vCPUs (AMD EPYC), summing to 58 s.", "r²SCAN+SOC single point with band energies (10 atoms, 49 k-points, bands at 173 k-points): 3.6 min on 16 vCPUs (Intel Xeon).", "BoltzTraP2, band interpolation and Boltzmann transport, 3 runs (10 atoms, 18 bands): from 24 s (298 irreducible k-points) to 28 s (187 irreducible k-points) on 4 vCPUs (AMD EPYC), summing to 79 s.", "Together these used 81 vCPU-minutes."]}}